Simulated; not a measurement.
{"formula": "Hf2Ru5InB2", "space_group": "P4/mbm", "property": "optical response and colour of a metal", "method": {"name": "r²SCAN", "program": "dft", "known_error": "In our tests on 21 metals, its reflectance near 633 nm missed the measured one by 4 percentage points in the median, but by 19 to 28 in copper, TiN and AuAl₂, and in an earlier test by 38 in VN."}, "notes": ["The spectrum is that of independent particles, without local fields or spin–orbit coupling. The free electrons' damping isn't calculated, but taken as 0.1 eV. The transitions between bands are smeared by 0.1 eV, and their lifetimes, which would smooth peaks and dips, are left out.", "A reflectance is a flat surface's at normal incidence, and the colour is that of its mirror reflection in daylight. They and ε are means over polarisations. The film is free-standing and has that mean ε, and the sunlight is AM1.5G. The sphere is far smaller than the wavelength, and a value for a range is a mean over photon energy. The dip is the lowest clear local minimum from 390 to 750 nm, and its place is only rough.", "The lowest plasmon is taken as the first energy at which ε₁ rises through zero with an ε₂ under 2, or under 5 if that zero is sharp. The strongest peak of energy loss can lie far higher. Over 8 eV ε₁ often grazes zero, so the plasmon can be many eV wide, and another zero could have counted. Its energy hasn't been tested against measurement."], "values": {"unscreened_plasma_energy_of_free_electrons_eV": 3.43, "least_unscreened_plasma_energy_over_polarisations_eV": 2.67, "polarisation_of_plasmon_and_onset": "along c", "lowest_plasmon_eV": 14.35, "interband_onset_eV": null, "reflectance_percent": {"450 nm": 48, "550 nm": 46, "633 nm": 45, "650 nm": 44}, "permittivity_at_633_nm": {"ε1": 12, "ε2": 16}, "dip_in_reflectance": {"wavelength_nm": 710, "reflectance_percent": 42}, "interband_ε2": {"0.5 eV": 51, "0.75 eV": 27, "1 eV": 22, "1.25 eV": 22, "1.5 eV": 17, "2 eV": 16, "3 eV": 21, "5 eV": 11}, "colour_CIELAB": {"L*": 73, "a*": 0, "b*": -3, "C*": 3}, "sunlight_absorbed_by_an_opaque_piece_percent": 49, "daylight_through_a_10_nm_film_percent": 24, "width_of_hyperbolic_range_eV": 0.0, "absorption_of_a_small_sphere_in_water_um2_per_um3": {"400 to 700 nm": 8.9, "700 to 1350 nm": 6.2}, "mean_interband_ε2_from_800_to_2500_nm": 25}, "structure": {"cell": {"a": 9.45, "c": 3.094}, "sites": [["Hf", "4g", 0.1755, 0.6755, 0], ["Ru", "2c", 0, 0.5, 0.5], ["Ru", "8j", 0.0717, 0.2225, 0.5], ["In", "2a", 0, 0, 0], ["B", "4g", 0.3775, 0.8775, 0]], "relaxed_in": "r²SCAN", "starting_structure": "a calculated one from the Alexandria database"}, "ground_state": {"method": "r²SCAN", "program": "dft", "energy_above_hull_meV_per_atom": 0, "magnetic_order": "none"}, "notes_on_the_results": {"notes": ["The free electrons' plasma energy is 3.43 eV (2.7 across c and 4.6 along c). The plasmon is given for light polarised along c, where the crystal conducts best. That polarisation's ε₁ first rises through zero at 1.04 eV, but with an ε₂ of 15 that is too damped to count as a plasmon. The lowest zero that is sharp, or has little loss, is the plasmon at 14.35 eV.", "Up to 8 eV, the mean ε₂ of the transitions between bands has a local peak of 22 at 3.1 eV. For light polarised along c, the ε₂ of the transitions between bands is already over 1 at 0.3 eV, the lowest energy that is looked at, so no onset is given. A clear window, in which it stays under 1 just above the plasmon, is looked for only where the plasmon lies under 5 eV.", "The absorption of a small sphere of it in water has no strong, clear peak between 0.5 and 5 eV, but rises to 43 μm² per μm³ by 5 eV. The sphere's plasmon needs ε₁ near −3.5 and a small ε₂.", "From 3.41 eV to 4.43 eV, ε₁ is negative for one polarisation and positive for another, and that is the widest of several such stretches. But to count as hyperbolic it has to be larger in size than ε₂ in both, and no such range is 0.05 eV wide. Within that stretch it comes nearest at 3.94 eV, where ε is 3.0 + 14i across c and −3.1 + 15i along c."]}, "run_times": {"this_property": ["r²SCAN single point with independent-particle optics (20 atoms, 224 k-points, 112-point k-mesh for the optics, 310 bands, k·p interpolation between the k-points): 6.2 min on 4 vCPUs (Intel Xeon)."]}}